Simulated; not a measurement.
{"formula": "Ba2Cu3VS6", "space_group": "C2/c", "property": "quasiparticle band gap", "method": {"name": "G₀W₀ from r²SCAN with the DFT code's correction for the incomplete basis, without phonons or spin–orbit coupling, but for the values that name the coupling", "program": "The DFT code, with the basis correction from", "known_error": "In our tests on 40 compounds of Cu, G₀W₀ from r²SCAN with the basis correction and the self-energy's diagonal alone missed 26 measured band gaps by 0.3 eV on average (by 14% in the median) and by 0.8 at worst, and was too wide in 6 and too narrow in 20. It lay from 0.19 eV below to 0.78 eV above the 14 measured optical gaps, which excitons can lower, and differed from them by 7% in the median. Spin–orbit coupling was included in those tests."}, "notes": ["For the gap with spin–orbit coupling, each band edge is moved as the coupling moves it in r²SCAN.", "Coordinates of k are in the reciprocal axes of the conventional cell."], "structure": {"cell": {"a": 15.148, "b": 8.961, "c": 10.634, "beta": 133.05}, "sites": [["Ba", "8f", 0.1819, 0.0334, 0.0571], ["Cu", "4e", 0, 0.6651, 0.25], ["Cu", "8f", 0.0103, 0.3348, 0.508], ["V", "4e", 0, 0.3609, 0.25], ["S", "8f", 0.1139, 0.5005, 0.9812], ["S", "8f", 0.1214, 0.1871, 0.7399], ["S", "8f", 0.1209, 0.2268, 0.2554]], "relaxed_in": "r²SCAN", "starting_structure": "a calculated one from the Materials Project"}, "values": {"band_gap_eV": 1.42, "gap_type": "indirect", "valence_top_at": "near k = (0.53, 0, −0.05)", "conduction_bottom_at": "near k = (0, 0.67, 0)", "least_direct_gap_eV": 1.52, "least_direct_gap_at": "near k = (0.95, 0.12, −0.03)", "numerical_error_eV": 0.25, "quasiparticle_weight_at_valence_top": 0.69, "quasiparticle_weight_at_conduction_bottom": 0.66, "gap_between_the_same_states_in_r²SCAN_eV": 0.8, "gap_between_the_same_states_with_bare_exchange_eV": 10.8, "band_gap_with_spin_orbit_eV": 1.42, "least_direct_gap_with_spin_orbit_eV": 1.52}, "ground_state": {"method": "r²SCAN", "program": "dft", "energy_above_hull_meV_per_atom": 23, "band_gap_eV": 0.8, "magnetic_order": "none"}, "notes_on_the_results": {"notes": ["On 8 k-points, with the screening and the empty bands cut off at 100 eV, G₀W₀'s gap is an unconverged 1.60 eV between the final edge states. Extrapolating the mesh, from 4 and 8 points, changes that by −0.04 eV. The DFT code's own correction for the incomplete basis, taken from two further runs on that finer mesh, one without it and one with it and with the program's own choice of bands and screening cutoff, changes it by −0.15 eV. An edge lies between the mesh's points, where the correction is interpolated. The numerical error is about ±0.25 eV, mostly from the basis. The basis's share of that error isn't measured for this crystal, but is taken as 40% of the correction, and at least 0.25 eV.", "The compact d levels of Cu and V converge very slowly with the basis in GW, so where they form a band edge, the gap rests on the DFT code's correction for that basis, and may be off by a few tenths of an eV. Its accuracy isn't established for V, where the error may be larger.", "Spin–orbit coupling changes r²SCAN's gap by under 0.02 eV.", "As is usual, this G₀W₀ takes only the self-energy's diagonal, and linearises the quasiparticle equation. The weights Z are from the runs without the basis correction.", "The DFT code gives the quasiparticle levels and their correction for the basis, and our own scripts extrapolate them in k-points and interpolate them onto a denser mesh of k-points."]}, "run_times": {"this_property": ["G₀W₀@r²SCAN quasiparticle energies with their ground state (24 atoms, 4 k-points, 1,324 bands, 100 eV screening cutoff): 2.3 min on 4 vCPUs (Intel Xeon).", "G₀W₀@r²SCAN quasiparticle energies with their ground state (24 atoms, 2×2×2 k-mesh, 1,324 bands, 100 eV screening cutoff): 34 s on 16 vCPUs (AMD EPYC).", "r²SCAN single point with band energies, 2 runs (24 atoms, 45 k-points): 11 s (bands at 1 k-point) and 11 s (bands at 5 k-points) on 16 vCPUs (Intel Xeon).", "G₀W₀@r²SCAN quasiparticle energies without the basis correction, with their ground state (24 atoms, 2×2×2 k-mesh, 1,324 bands, 100 eV screening cutoff): 2.6 min on 4 vCPUs (Intel Xeon).", "G₀W₀@r²SCAN quasiparticle energies with the basis correction, with their ground state (24 atoms, 2×2×2 k-mesh, 792 bands, 101 eV screening cutoff): 2.3 min on 4 vCPUs (Intel Xeon).", "r²SCAN+SOC single point with band energies (24 atoms, 3×3×3 k-mesh, with a search for the band edges over many further k-points): 53 s on 16 vCPUs (Intel Xeon).", "Together these used 58 vCPU-minutes."]}}